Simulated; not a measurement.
{"formula": "CsSnI3", "space_group": "P4/mbm", "property": "infrared spectrum", "method": {"name": "r²SCAN+rVV10, from the harmonic vibrations at Γ and the Born charges, with the response to a field in r²SCAN", "program": "dft", "known_error": "In our tests of r²SCAN on 200 measured infrared and Raman lines of 41 crystals, half of the frequencies were within 1.6% and nine in ten within 7%, soft ones worst, but no intensity was compared with a measurement."}, "notes": ["Only a few kinds of bond are examined in naming a mode's motion, so it may also stretch others.", "The lines are at their harmonic, transverse frequencies. Stability away from Γ wasn't calculated. Intensities are areas, averaged over directions and for a mole of the formula as it's written. A relative one has the largest as 100, and is null where symmetry forbids the line. Brackets give the direction of the field that is absorbed. Only the main shares of the kinetic energy are given.", "The remaining notes are on the crystal's structure and ground state.", "A real form can lie above another if it is made at high pressure or temperature. DFT can also misrank two forms, as r²SCAN puts rutile above anatase, and hcp Co above bcc.", "The ground state's two gaps alone don't show whether spin–orbit coupling has inverted the bands.", "With spin–orbit coupling a gap in r²SCAN+rVV10 is usually too narrow, unless the bands are inverted, so it needn't be nearer the real one than the gap without."], "caution": "Some of these results are doubtful; see the notes after them.", "structure": {"cell": {"a": 8.567, "c": 6.254}, "sites": [["Cs", "2c", 0, 0.5, 0.5], ["Sn", "2a", 0, 0, 0], ["I", "2b", 0, 0, 0.5], ["I", "4g", 0.1946, 0.6946, 0]], "relaxed_in": "r²SCAN+rVV10", "starting_structure": "a measured one from the Crystallography Open Database"}, "values": {"infrared_active_lines": 10, "strongest_line_cm-1": 50, "its_intensity_km_per_mol": 400, "total_intensity_km_per_mol": 1495, "highest_polar_longitudinal_frequency_cm-1": 134, "lines": [{"frequency_cm-1": 8, "symmetry": "Eu (⊥ c)", "relative_intensity": 5, "raman_active": false, "kinetic_energy": "Cs 80%, I 18%"}, {"frequency_cm-1": 17, "symmetry": "B1u", "relative_intensity": null, "raman_active": false, "kinetic_energy": "I 57%, Cs 43%"}, {"frequency_cm-1": 29, "symmetry": "Eu (⊥ c)", "relative_intensity": 0, "raman_active": false, "kinetic_energy": "I 57%, Cs 27%, Sn 16%"}, {"frequency_cm-1": 31, "symmetry": "A2u (∥ c)", "relative_intensity": 86, "raman_active": false, "kinetic_energy": "Sn 81%", "motion": "stretches Sn–I"}, {"frequency_cm-1": 36, "symmetry": "A1g", "relative_intensity": null, "raman_active": true, "kinetic_energy": "I 100%"}, {"frequency_cm-1": 37, "symmetry": "Eu (⊥ c)", "relative_intensity": 3, "raman_active": false, "kinetic_energy": "I 90%"}, {"frequency_cm-1": 37, "symmetry": "A1u", "relative_intensity": null, "raman_active": false, "kinetic_energy": "I 52%, Sn 48%"}, {"frequency_cm-1": 39, "symmetry": "Eu (⊥ c)", "relative_intensity": 64, "raman_active": false, "kinetic_energy": "Sn 52%, I 43%"}, {"frequency_cm-1": 45, "symmetry": "A2u (∥ c)", "relative_intensity": 50, "raman_active": false, "kinetic_energy": "I 72%, Cs 27%", "motion": "stretches Sn–I"}, {"frequency_cm-1": 45, "symmetry": "A1u", "relative_intensity": null, "raman_active": false, "kinetic_energy": "Sn 52%, I 48%", "motion": "stretches Sn–I"}, {"frequency_cm-1": 47, "symmetry": "Eg", "relative_intensity": null, "raman_active": true, "kinetic_energy": "I 100%"}, {"frequency_cm-1": 50, "symmetry": "Eu (⊥ c)", "relative_intensity": 100, "raman_active": false, "kinetic_energy": "Cs 45%, I 43%", "motion": "stretches Sn–I"}, {"frequency_cm-1": 58, "symmetry": "Eu (⊥ c)", "relative_intensity": 61, "raman_active": false, "kinetic_energy": "I 86%", "motion": "stretches Sn–I"}, {"frequency_cm-1": 59, "symmetry": "B2g", "relative_intensity": null, "raman_active": true, "kinetic_energy": "I 100%"}, {"frequency_cm-1": 62, "symmetry": "A2u (∥ c)", "relative_intensity": 0, "raman_active": false, "kinetic_energy": "I 54%, Cs 46%"}, {"frequency_cm-1": 63, "symmetry": "B1u", "relative_intensity": null, "raman_active": false, "kinetic_energy": "Cs 57%, I 43%"}, {"frequency_cm-1": 106, "symmetry": "B1g", "relative_intensity": null, "raman_active": true, "kinetic_energy": "I 100%", "motion": "stretches Sn–I"}, {"frequency_cm-1": 111, "symmetry": "Eu (⊥ c)", "relative_intensity": 4, "raman_active": false, "kinetic_energy": "Sn 96%", "motion": "stretches Sn–I"}, {"frequency_cm-1": 116, "symmetry": "A2g", "relative_intensity": null, "raman_active": false, "kinetic_energy": "I 100%", "motion": "stretches Sn–I"}]}, "ground_state": {"method": "r²SCAN+rVV10", "program": "dft", "energy_above_hull_meV_per_atom": 20, "magnetic_order": "none"}, "notes_on_the_results": {"notes": ["By symmetry, the optical modes are A1g + B1g + B2g + Eg, seen in Raman spectra alone; 3A2u + 7Eu, seen in infrared spectra alone; and 2A1u + A2g + 2B1u, seen in neither.", "The second strongest line, at 31 cm⁻¹, is 86% as strong as the strongest, so a small error could make them change places.", "The Born charges, as means over directions and each element's atoms, are 1.30 for Cs, 5.48 for Sn and −2.26 for I. A line's dipole needn't follow from the mean Born charges, since their principal values run from −5.82 to −0.62 for I.", "The polar mode at 8 cm⁻¹ is so soft that a small error in the forces would move it far.", "The lowest vibration at Γ, at 8 cm⁻¹, is too near zero to tell whether the crystal would distort.", "Spin–orbit coupling may invert the bands, and these values, which leave it out, could then be far off.", "The remaining notes are on the crystal's structure and ground state.", "The crystal lies 20 meV per atom above another structure of this formula, a measured one (COD 4117956) in space group Pnma.", "In r²SCAN+rVV10, a gap as narrow as this crystal's is often half the real one, or less."]}, "run_times": {"this_property": ["r²SCAN+rVV10 finite-difference Γ-point phonons with their ground state, 2 runs (10 atoms): 66 s (90 k-points) and 9.0 min (320 k-points) on 16 vCPUs (Intel Xeon).", "r²SCAN DFPT permittivity and Born charges with their ground state (10 atoms, 90 k-points, 250-point k-mesh for the density and further k-points of its own for the field's response): 7.5 min on 4 vCPUs (Intel Xeon 6975P-C).", "Together these used 3.2 vCPU-hours."]}}